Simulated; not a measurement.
{"formula": "Fe2CoRh6", "space_group": "Fmmm", "property": "Bader charges", "method": {"name": "r²SCAN, with Bader's analysis of the density", "program": "our DFT code", "known_error": "In our tests on over 100 crystals, our DFT code's and VASP's mean charges of an element differed by 0.01 e in the median, and by about 0.3 e at most, in perchlorates, where our DFT code's match a calculation with all the electrons."}, "notes": ["A Bader charge is not an oxidation state: in a salt it's usually smaller, and in an alloy it also counts how the atoms share the space.", "Our own script averages the atoms' charges, and gives any maximum of the density on a bond between two like atoms of a non-metal or metalloid to those atoms.", "Electrons between the atoms, as in an electride, count as an atom's unless the density has a maximum there.", "The remaining notes are on the crystal's structure and ground state.", "r²SCAN puts the magnetic metals Cr, Fe and Co too low in energy beside many of their compounds, so one that has been made can seem unstable, most of all where that element is among its competing phases.", "r²SCAN can give a metal moments that are too large, or that the real one lacks, and can choose the wrong order."], "structure": {"cell": {"a": 3.805, "b": 11.024, "c": 11.367}, "sites": [["Fe", "8i", 0, 0, 0.3405], ["Co", "4a", 0, 0, 0], ["Rh", "8h", 0, 0.3358, 0], ["Rh", "16m", 0, 0.1608, 0.1672]], "relaxed_in": "r²SCAN", "starting_structure": "a calculated one from the Alexandria database"}, "values": {"mean_charges_e": {"Fe": 0.66, "Co": 0.3, "Rh": -0.27}, "mean_basin_volumes_Å3": {"Fe": 10.1, "Co": 10.6, "Rh": 14.7}}, "ground_state": {"method": "r²SCAN", "program": "our DFT code", "energy_above_hull_meV_per_atom": 73, "magnetic_order": "antiferromagnetic"}, "run_times": {"this_property": ["Our DFT code, r²SCAN single point with Bader charges (18 atoms, 432 k-points, spin-polarised): 2.3 min on 16 vCPUs (AMD EPYC)."]}}